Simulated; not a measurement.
{"formula": "ScMg2Al", "space_group": "Cmcm", "property": "optical response and colour of a metal", "method": {"name": "r²SCAN", "program": "dft", "known_error": "In our tests on 21 metals, its reflectance near 633 nm missed the measured one by 4 percentage points in the median, but by 19 to 28 in copper, TiN and AuAl₂, and in an earlier test by 38 in VN."}, "notes": ["The spectrum is that of independent particles, without local fields or spin–orbit coupling. The free electrons' damping isn't calculated, but taken as 0.1 eV. The transitions between bands are smeared by 0.1 eV, and their lifetimes, which would smooth peaks and dips, are left out.", "A reflectance is a flat surface's at normal incidence, and the colour is that of its mirror reflection in daylight. They and ε are means over polarisations. The film is free-standing and has that mean ε, and the sunlight is AM1.5G. The sphere is far smaller than the wavelength, and a value for a range is a mean over photon energy.", "The lowest plasmon is taken as the first energy at which ε₁ rises through zero with an ε₂ under 2, or under 5 if that zero is sharp. The strongest peak of energy loss can lie far higher. Over 8 eV ε₁ often grazes zero, so the plasmon can be many eV wide, and another zero could have counted. Its energy hasn't been tested against measurement."], "values": {"unscreened_plasma_energy_of_free_electrons_eV": 3.74, "least_unscreened_plasma_energy_over_polarisations_eV": 3.37, "polarisation_of_plasmon_and_onset": "along a", "lowest_plasmon_eV": 12.91, "interband_onset_eV": null, "reflectance_percent": {"450 nm": 53, "550 nm": 59, "633 nm": 63, "650 nm": 64}, "permittivity_at_633_nm": {"ε1": -8.7, "ε2": 23}, "interband_ε2": {"0.5 eV": 45, "0.75 eV": 39, "1 eV": 28, "1.25 eV": 34, "1.5 eV": 35, "2 eV": 21, "3 eV": 12, "5 eV": 6.5}, "plasmonic_quality_−ε1/ε2_at_633_nm": 0.38, "colour_CIELAB": {"L*": 82, "a*": 0, "b*": 6, "C*": 6}, "sunlight_absorbed_by_an_opaque_piece_percent": 39, "daylight_through_a_10_nm_film_percent": 24, "width_of_hyperbolic_range_eV": 0.0, "absorption_of_a_small_sphere_in_water_um2_per_um3": {"400 to 700 nm": 17, "700 to 1350 nm": 4.2}, "mean_interband_ε2_from_800_to_2500_nm": 35}, "structure": {"cell": {"a": 6.061, "b": 11.093, "c": 4.861}, "sites": [["Sc", "4c", 0, 0.1788, 0.25], ["Mg", "8g", 0.2487, 0.4219, 0.25], ["Al", "4c", 0, 0.6695, 0.25]], "relaxed_in": "r²SCAN", "starting_structure": "a calculated one from the Open Quantum Materials Database"}, "ground_state": {"method": "r²SCAN", "program": "dft", "energy_above_hull_meV_per_atom": 41, "magnetic_order": "none"}, "notes_on_the_results": {"notes": ["The free electrons' plasma energy is 3.74 eV (4.2 along a, 3.4 along b and 3.6 along c). The plasmon is given for light polarised along a, where the crystal conducts best. With the transitions between bands, the lowest plasmon lies at 12.91 eV, where that polarisation's ε₁ rises through zero and ε₂, with the free electrons' part, is 0.09.", "Up to 8 eV, the mean ε₂ of the transitions between bands has a local peak of 35 at 1.4 eV. For light polarised along a, the ε₂ of the transitions between bands is already over 1 at 0.3 eV, the lowest energy that is looked at, so no onset is given. A clear window, in which it stays under 1 just above the plasmon, is looked for only where the plasmon lies under 5 eV.", "At 633 nm, by axis, ε is −4.9 + 15i along a, −9.6 + 21i along b and −12 + 32i along c. Depending on the polarisation, it reflects 56% along a, 65% along b and 68% along c, a contrast of 12 points.", "The absorption of a small sphere of it in water has no strong, clear peak between 0.5 and 5 eV, but rises to 65 μm² per μm³ by 5 eV. The sphere's plasmon needs ε₁ near −3.5 and a small ε₂.", "From 0.57 eV to 1.63 eV, ε₁ is negative for one polarisation and positive for another. But to count as hyperbolic it has to be larger in size than ε₂ in both, and no such range is 0.05 eV wide. Within that stretch it comes nearest at 0.99 eV, where ε is −12 + 31i along a, 9.5 + 34i along b and 11 + 26i along c."]}, "run_times": {"this_property": ["r²SCAN single point with independent-particle optics (8 atoms, 360 k-points, 180-point k-mesh for the optics, 94 bands, k·p interpolation between the k-points): 50 s on 4 vCPUs (AMD EPYC)."]}}